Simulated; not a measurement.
{"formula": "Na3Sn2ClF6", "space_group": "R-3c", "property": "the gap, split-off energies, and Rashba and valley splittings of an insulator", "method": {"name": "a study of the band edges with spin–orbit coupling, starting from the crystal as relaxed in r²SCAN", "program": "dft", "settings": {"functional": "r2SCAN"}, "run_in": "r²SCAN with spin–orbit coupling", "as_run": ["The DFT code calculated the crystal again in r²SCAN with spin–orbit coupling, self-consistently and with no atom moved."], "in_general": "The DFT code finds the band edges self-consistently with spin–orbit coupling, on the ground state's structure. A Rashba or other linear coefficient is half the slope at which the spins' branches part, from where time reversal joins them. In r²SCAN, split-off energies lie typically 5% under the measurements in Carrier and Wei (arXiv:cond-mat/0403409). One giant Rashba splitting matches Sakano's photoemission (arXiv:1205.3005). The gaps are too narrow. The DFT code gives the levels and spins. Our own scripts take their differences and slopes, and take the crystal field out of a split-off energy by Hopfield's model."}, "notes": ["The DFT code calculated the crystal again in r²SCAN with spin–orbit coupling, self-consistently and with no atom moved.", "The crystal has an inversion, which with time reversal keeps every level twofold, so no band's spins are split."], "values": {"band_gap_with_spin–orbit_coupling_in_r²SCAN_in_eV": 3.64, "split-off_energy_of_the_valence_edge_in_r²SCAN_in_eV": null, "spin_splitting_at_the_valence_edge_in_r²SCAN_in_meV": 0, "linear_coefficient_of_the_valence_edge's_spin_splitting_in_r²SCAN_in_eV_Å": 0, "share_of_Rashba's_pattern_in_the_valence_edge's_spins_in_r²SCAN_in_%": 0, "share_of_the_valence_edge's_spins_on_one_axis_in_r²SCAN_in_%": null, "overall_share_of_the_valence_edge's_spins_on_one_axis_in_r²SCAN_in_%": null, "split-off_energy_of_the_conduction_edge_in_r²SCAN_in_eV": null, "spin_splitting_at_the_conduction_edge_in_r²SCAN_in_meV": 0, "linear_coefficient_of_the_conduction_edge's_spin_splitting_in_r²SCAN_in_eV_Å": 0, "share_of_Rashba's_pattern_in_the_conduction_edge's_spins_in_r²SCAN_in_%": 0, "share_of_the_conduction_edge's_spins_on_one_axis_in_r²SCAN_in_%": null, "overall_share_of_the_conduction_edge's_spins_on_one_axis_in_r²SCAN_in_%": null, "valley_splitting_of_the_valence_edge_in_r²SCAN_in_meV": 0}, "structure": {"cell": {"a": 5.722, "c": 42.993}, "sites": [["Na", "6b", 0, 0, 0], ["Na", "12c", 0, 0, 0.1844], ["Sn", "12c", 0, 0, 0.1081], ["Cl", "6a", 0, 0, 0.25], ["F", "36f", 0.0434, 0.418, 0.3069]], "relaxed_in": "r²SCAN", "starting_structure": "a calculated one from the Materials Cloud three-dimensional crystals database, as copied in the data set Massive Atomic Diversity"}, "notes_on_the_results": {"notes": ["Band gap with the coupling: 3.64 eV, indirect, from the zone-boundary point k = (0, 0.5, 1) to a point near k = (0.33, 0.34, 0.01), against 3.66 eV without it. Here k is in the reciprocal axes of the conventional cell.", "Without the coupling, neither edge is a threefold level that lies clear of the other bands, so no split-off energy is given."]}, "run_times": {"this_calculation": ["r²SCAN+SOC single point with band energies (24 atoms, 32 k-points, with a search for the band edges over many further k-points): 15 s on 16 vCPUs (AMD EPYC)."]}}